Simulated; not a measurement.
{"formula": "YAg2SnCl8", "space_group": "P2/m", "property": "relaxed structure and formation energy", "method": {"name": "r²SCAN+rVV10", "program": "dft"}, "notes": ["A learned potential took the relaxation's first steps, and DFT finished it. No distortion of lower symmetry was looked for, except any that an order of spins or orbitals brings, so the crystal may be unstable against one.", "The values with spin–orbit coupling rest on a further run, with no atom moved. All the others leave it out.", "The hull is built from a list of measured and predicted phases of these elements, in the same method. Most of those were relaxed by a learned potential and then loosely by DFT, which in a few left the potential's cell as it was.", "In our tests the cohesive energies of 22 transition metals missed by 0.4 eV per atom on average, and a compound carries its elements' errors in proportion.", "The states at the Fermi level are averaged over about 0.1 eV.", "A label such as Cl1 counts that element's sites, in the structure's order.", "Our list of phases has no other structure of this formula, so none was compared."], "caution": "Some of these results are doubtful; see the notes after them.", "values": {"formation_energy_eV_per_atom": -1.467, "energy_above_hull_meV_per_atom": 68, "cohesive_energy_eV_per_atom": 3.52, "band_gap_eV": 0.0, "states_at_fermi_level_per_eV_per_atom": 0.27, "unenhanced_sommerfeld_coefficient_mJ_per_K2_per_mol_of_atoms": 0.63, "density_g_per_cm3": 3.77, "volume_Å3_per_atom": 25.93, "magnetic_order": "none", "formation_energy_with_spin_orbit_eV_per_atom": -1.463, "band_gap_with_spin_orbit_eV": 0.0, "states_at_fermi_level_with_spin_orbit_per_eV_per_atom": 0.27, "dimensions_of_bonding": 3, "is_polar": false, "nearest_neighbours_Å": {"Sn–Cl": 2.57, "Y–Cl": 2.6, "Ag–Cl": 2.64}, "neighbours": {"Ag": "6 Cl (2 at 2.64, 2 at 2.67 and 2 at 2.82 Å) [AgCl₆ octahedron, angles 82 to 97°]", "Y": "6 Cl (2 at 2.60 and 4 at 2.67 Å) [YCl₆ octahedron, angles 84 to 96°]", "Sn": "6 Cl (2 at 2.57 and 4 at 2.68 Å) [SnCl₆ octahedron, angles 84 to 96°]", "Cl1": "1 Y at 2.60 Å and 2 Ag at 2.67 Å", "Cl2": "1 Sn at 2.57 Å and 2 Ag at 2.64 Å", "Cl3": "1 Y at 2.67 Å, 1 Sn at 2.68 Å and 1 Ag at 2.82 Å"}, "shortest_distances_of_other_pairs_Å": {"Ag–Ag": 3.94, "Y–Sn": 3.98}, "lowest_mixture_of_other_formulas": [{"formula": "Ag2SnCl6", "space_group": "Pnnm", "share_of_atoms": 0.375, "formation_energy_eV_per_atom": -0.984, "structure_is_from": "OQMD"}, {"formula": "YCl3", "space_group": "Cmcm", "share_of_atoms": 0.333, "formation_energy_eV_per_atom": -2.705, "structure_is_from": "our own calculations"}, {"formula": "AgCl", "space_group": "Fm-3m", "share_of_atoms": 0.167, "formation_energy_eV_per_atom": -0.673, "structure_is_from": "the Materials Project"}, {"formula": "SnCl2", "space_group": "Pnma", "share_of_atoms": 0.125, "formation_energy_eV_per_atom": -1.218, "structure_is_from": "the Materials Project"}], "energy_above_that_mixture_meV_per_atom": 68}, "structure": {"cell": {"a": 6.1, "b": 7.963, "c": 6.416, "beta": 93.28}, "sites": [["Ag", "2i", 0, 0.2527, 0], ["Y", "1g", 0.5, 0, 0.5], ["Sn", "1h", 0.5, 0.5, 0.5], ["Cl", "2m", 0.2414, 0, 0.1629], ["Cl", "2n", 0.2347, 0.5, 0.1731], ["Cl", "4o", 0.2676, 0.2493, 0.6566]], "relaxed_in": "r²SCAN+rVV10", "before_relaxation": {"source": "a calculated one from the Alexandria database", "space_group": "P2/m", "cell": {"a": 6.44, "b": 8.05, "c": 6.616, "beta": 95.88}, "sites": [["Ag", "2i", 0, 0.2542, 0], ["Y", "1g", 0.5, 0, 0.5], ["Sn", "1h", 0.5, 0.5, 0.5], ["Cl", "2m", 0.2165, 0, 0.1821], ["Cl", "2n", 0.2124, 0.5, 0.1882], ["Cl", "4o", 0.298, 0.2474, 0.6677]]}}, "notes_on_the_results": {"notes": ["Through its 6 Cl, Ag shares edges with 2 Ag, and corners with 4 Y and 4 Sn. Through its 6 Cl, Y shares edges with 2 Sn, and corners with 8 Ag. Through its 6 Cl, Sn shares edges with 2 Y, and corners with 8 Ag.", "The formation energy is relative to fcc Ag, hcp Y (ferromagnetic in r²SCAN+rVV10, unlike the real metal; the moments lower that metal by about 40 meV per Y atom), grey Sn and Cl₂ molecules.", "The YCl₃ in the mixture lies 29 meV per atom below a measured form, which is in space group C2/m (COD 1528118).", "No lower state came from starting with parallel or opposed spins.", "Its Fermi level lies about 0.4 eV below a gap of about 2.6 eV, with 1 hole between them for every 12 atoms.", "In our runs, under 1% of the halogen-rich crystals that began from a measured structure were metals without moments. So the real crystal may distort, split its valences or take moments, and have a gap, though HSE06 seldom opened one in such a metal's own structure."], "on_the_method": {"known_error": "On compounds with a large volume per atom in our tests, it missed measured formation enthalpies by 0.06 eV per atom and volumes by 1.7% on average. Its competing phases and elements may have used any of our builds. Put on one zero, their energies agreed within 0.13 meV per atom in nine of ten, but about one magnetic run in fifty ended in another state."}}, "run_times": {"relaxation_and_ground_state": ["The learned potential PET-MAD, first guess at the structure, which DFT may not use (12 atoms): 14 s on 4 vCPUs (AMD EPYC).", "r²SCAN+rVV10 single point, 5 runs (12 atoms): from 16 s (72 k-points, light settings) to 39 s (36 k-points, spin-polarised) on 4 vCPUs (Intel Xeon), summing to 1.9 min.", "r²SCAN+rVV10 single point, 8 runs: from 10 s (12 atoms, 60 k-points, spin-polarised, light settings) to 22 s (24 atoms, 36 k-points, spin-polarised, light settings) on 16 vCPUs (Intel Xeon), summing to 2.1 min.", "r²SCAN+rVV10 relaxation (12 atoms, 120 k-points, 6 steps): 18 s on 16 vCPUs (Intel Xeon).", "r²SCAN+rVV10 single point with band energies (12 atoms, 144 k-points, bands at 232 k-points): 19 s on 16 vCPUs (Intel Xeon).", "r²SCAN+rVV10 single point with density of states (12 atoms, 60 k-points, 480-point k-mesh for the density of states): 24 s on 16 vCPUs (Intel Xeon).", "r²SCAN+rVV10+SOC single point with density of states (12 atoms, 60 k-points, 480-point k-mesh for the density of states): 51 s on 16 vCPUs (Intel Xeon).", "Together these used 73 vCPU-minutes."]}}